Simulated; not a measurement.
{"formula": "C16H14Cl2N2O2", "space_group": "P-1", "property": "orbital make-up of the electronic states", "method": {"name": "r²SCAN+rVV10, with Löwdin's projections of the states", "program": "our DFT code", "known_error": "In our tests on 61 crystals, our DFT code and VASP agreed within 0.05 eV on a centre and 1 point on a share nine times in ten, but another choice of orbitals often changes a share by 10 to 60% of itself, and typically moves a centre by 0.1 eV, or by 0.3 for an early metal's d and 0.7 for a metal's p."}, "notes": ["Our DFT code projects the states on free atoms' orbitals, made orthogonal by Löwdin's method, and our own script averages over energy, so counts and shares are approximate.", "A shell's centre is the mean energy of the middle 80% of its filled states, over all its element's atoms, and its marks are the means around their 10% and 90% points. Its count includes its share of the bonds, so a formally empty shell has one too.", "What a shell has below the lowest energy that is counted, as in the 2s bands of N, O and F, is left out, so its count can be short.", "Energies are from the valence-band top, and states are counted down to −12 eV. A shell may have gaps between its marks, so its centre is a mean and needn't be a level. Weight in a distant band can pull a mark far out, and the centre too.", "The shares of the highest filled and the lowest empty state are means over any states that are degenerate with them. Those within 0.3 eV can differ, since a flatter band nearby can outweigh that state.", "The rest of the states lies in shells that aren't named, such as most elements' outer s, or in no orbital, as between the atoms.", "The remaining notes are on the crystal's structure and ground state.", "In a crystal of molecules, the gap in r²SCAN+rVV10 was typically 35 to 45% narrower than by G₀W₀ in our tests."], "values": {"filled_shells": {"C 2p": {"electrons_per_atom": 2.7, "centre_eV": -5.2, "lower_mark_eV": -9.2, "upper_mark_eV": -1.3}, "H 1s": {"electrons_per_atom": 0.6, "centre_eV": -5.9, "lower_mark_eV": -9.5, "upper_mark_eV": -3.7}, "O 2p": {"electrons_per_atom": 4.6, "centre_eV": -4.98, "lower_mark_eV": -9.3, "upper_mark_eV": -1.3}, "N 2p": {"electrons_per_atom": 3.3, "centre_eV": -4.52, "lower_mark_eV": -8.9, "upper_mark_eV": -0.8}, "Cl 3p": {"electrons_per_atom": 5.1, "centre_eV": -3.37, "lower_mark_eV": -6.7, "upper_mark_eV": -1.8}}, "shares_within_0.3_eV_of_the_valence_band_top_percent": {"C 2p": 62, "O 2p": 16, "Cl 3p": 11, "N 2p": 9, "the rest": 1}, "shares_within_0.3_eV_of_the_conduction_band_bottom_percent": {"C 2p": 78, "N 2p": 11, "H 1s": 4, "O 2p": 4, "the rest": 3}, "shares_of_the_highest_filled_state_percent": {"C 2p": 63, "N 2p": 20, "O 2p": 10, "Cl 3p": 6, "the rest": 1}, "shares_of_the_lowest_empty_state_percent": {"C 2p": 76, "N 2p": 11, "H 1s": 5, "O 2p": 5, "the rest": 3}}, "structure": {"cell": {"a": 3.752, "b": 6.121, "c": 15.048, "alpha": 90.34, "beta": 88.77, "gamma": 88.62}, "sites": [["C", "2i", 0.0173, 0.2757, 0.1889], ["C", "2i", 0.016, 0.3343, 0.2787], ["C", "2i", 0.1153, 0.5819, 0.8737], ["C", "2i", 0.1332, 0.4602, 0.6929], ["C", "2i", 0.1509, 0.3986, 0.5995], ["C", "2i", 0.2496, 0.3773, 0.8465], ["C", "2i", 0.262, 0.3164, 0.7583], ["C", "2i", 0.3355, 0.1927, 0.5686], ["H", "2i", 0.1281, 0.1172, 0.1692], ["H", "2i", 0.1144, 0.6286, 0.9432], ["H", "2i", 0.1356, 0.268, 0.3962], ["H", "2i", 0.1389, 0.0681, 0.5559], ["H", "2i", 0.3691, 0.1563, 0.74], ["H", "2i", 0.4815, 0.2216, 0.5067], ["H", "2i", 0.4822, 0.8736, 0.3828], ["O", "2i", 0.1567, 0.1919, 0.3361], ["N", "2i", 0.0056, 0.4684, 0.4564], ["Cl", "2i", 0.4078, 0.1965, 0.9262]], "relaxed_in": "r²SCAN+rVV10", "starting_structure": "a measured one from the Crystallography Open Database"}, "ground_state": {"method": "r²SCAN+rVV10", "program": "our DFT code", "energy_above_hull_meV_per_atom": 289, "magnetic_order": "none"}, "notes_on_the_results": {"notes": ["The remaining notes are on the crystal's structure and ground state.", "Its volume ends 7% smaller than in the measured structure from which it began. The calculation leaves out thermal and zero-point expansion."]}, "run_times": {"this_property": ["Our DFT code, r²SCAN+rVV10 single point with density of states (36 atoms, 84 k-points, 540-point k-mesh for the density of states): 57 s on 16 vCPUs (AMD EPYC)."]}}